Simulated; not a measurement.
{"formula": "Bi4V2O11", "space_group": "P2_1/c", "property": "orbital make-up of the electronic states", "method": {"name": "r²SCAN, with Löwdin's projections of the states", "program": "our DFT code", "known_error": "In our tests on 61 crystals, our DFT code and VASP agreed within 0.05 eV on a centre and 1 point on a share nine times in ten, but another choice of orbitals often changes a share by 10 to 60% of itself, and typically moves a centre by 0.1 eV, or by 0.3 for an early metal's d and 0.7 for a metal's p."}, "notes": ["Our DFT code projects the states on free atoms' orbitals, made orthogonal by Löwdin's method, and our own script averages over energy, so counts and shares are approximate.", "A shell's centre is the mean energy of the middle 80% of its filled states, over all its element's atoms, and its marks are the means around their 10% and 90% points. Its count includes its share of the bonds, so a formally empty shell has one too.", "What a shell has below the lowest energy that is counted, as in the 2s bands of N, O and F, is left out, so its count can be short.", "Energies are from the valence-band top, and states are counted down to −12 eV, or −17 for Bi 6s. A shell may have gaps between its marks, so its centre is a mean and needn't be a level. Weight in a distant band can pull a mark far out, and the centre too.", "The shares of the highest filled and the lowest empty state are means over any states that are degenerate with them. Those within 0.3 eV can differ, since a flatter band nearby can outweigh that state.", "The rest of the states lies in shells that aren't named, such as most elements' outer s, or in no orbital, as between the atoms. Most metals' empty p shells aren't projected on, so their neighbours' counts and shares take in part of that weight.", "These states are calculated without spin–orbit coupling, which would split Bi 6p."], "caution": "The crystal's structure or ground state is in some doubt; see the notes after the results.", "values": {"filled_shells": {"Bi 6s": {"electrons_per_atom": 1.8, "centre_eV": -7.84, "lower_mark_eV": -9.6, "upper_mark_eV": -0.6}, "Bi 6p": {"electrons_per_atom": 1.3, "centre_eV": -3.34, "lower_mark_eV": -4.7, "upper_mark_eV": -1.1}, "V 3d": {"electrons_per_atom": 2.9, "centre_eV": -3.52, "lower_mark_eV": -4.8, "upper_mark_eV": -1.7}, "O 2p": {"electrons_per_atom": 4.9, "centre_eV": -2.42, "lower_mark_eV": -4.7, "upper_mark_eV": -0.6}}, "shares_within_0.3_eV_of_the_valence_band_top_percent": {"O 2p": 75, "Bi 6s": 15, "Bi 6p": 5, "V 3d": 2, "the rest": 2}, "shares_within_0.3_eV_of_the_conduction_band_bottom_percent": {"V 3d": 67, "O 2p": 20, "Bi 6p": 9, "Bi 6s": 1, "the rest": 4}, "shares_of_the_highest_filled_state_percent": {"O 2p": 76, "Bi 6s": 16, "Bi 6p": 5, "V 3d": 1, "the rest": 2}, "shares_of_the_lowest_empty_state_percent": {"V 3d": 65, "Bi 6p": 15, "O 2p": 14, "the rest": 5}}, "structure": {"cell": {"a": 8.013, "b": 11.344, "c": 5.701, "beta": 108.53}, "sites": [["Bi", "4e", 0.3385, 0.1267, 0.4814], ["Bi", "4e", 0.339, 0.6256, 0.3877], ["V", "4e", 0.0184, 0.6139, 0.7243], ["O", "2a", 0, 0, 0], ["O", "4e", 0.1136, 0.7256, 0.629], ["O", "4e", 0.1632, 0.5551, 0.9838], ["O", "4e", 0.1884, 0.1523, 0.774], ["O", "4e", 0.4924, 0.7465, 0.241], ["O", "4e", 0.4946, 0.5059, 0.7468]], "relaxed_in": "r²SCAN", "starting_structure": "a calculated one from the Materials Project"}, "ground_state": {"method": "r²SCAN", "program": "our DFT code", "energy_above_hull_meV_per_atom": 6, "magnetic_order": "none"}, "notes_on_the_results": {"notes": ["The remaining notes are on the crystal's structure and ground state.", "The crystal's relaxation began in space group P2_1 with 34 atoms in the primitive cell, and ended within 0.03 Å of the higher symmetry of space group P2_1/c.", "Such an estimate is often off by about 10 meV per atom. The estimate rests on a structure that a learned potential relaxed, and DFT didn't.", "Without spin–orbit coupling, a wide gap in r²SCAN of an oxide of Bi is typically within about 10% of the measured edge of absorption."]}, "run_times": {"this_property": ["Our DFT code, r²SCAN single point with density of states (34 atoms, 60 k-points, 400-point k-mesh for the density of states): 3.1 min on 16 vCPUs (AMD EPYC)."]}}